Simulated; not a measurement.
{"material": "amorphous GeSiO₄ on 4H-SiC", "family": "amorphous insulators on GaN and silicon carbide", "design": {"channel": "4H-SiC", "host": "Ge", "guest": "Si", "share": 0.5, "nitrogen": 0}, "what": "one cell of amorphous GeSiO₄", "formula": "Ge19O76Si19", "method": "Quenched from the melt with the learned potential PET-MAD, which also gave the vibrations, and relaxed with its cell in r²SCAN (our DFT code). The gap with vibrations is from one snapshot, so its difference from the gap at rest is noisy. A gap is at Γ. It passes over one filled level for every 20 anions, and up to as many empty ones that are spread over fewer than ten atoms. The optical permittivity is from r²SCAN in VASP.", "check_against_measurements": {"summary": "Barriers for holes were compared with 18 photoemission values from three groups, mostly of simple oxides on GaN. A change of insulator within one group's values was 0.63 eV off, against 1.03 eV for predicting no change, but among the metal oxides alone it was hardly better than predicting no change. Barriers for electrons failed the same check (1.6 eV off, no better than no change), and oxynitrides, the interface's own dipole and the other properties are unchecked.", "properties": {"barrier for holes": {"bar": "missed, with an error in a change of 0.63 eV, where 0.5 was allowed and predicting no change gives 1.03", "least_change_taken_as_resolved": "0.65 eV"}}, "failed": {"barrier for electrons": "an error in a change of 1.63 eV, against a bar of 0.50 and 1.60 for predicting no change"}}, "known_limit": "Against 12 measured cases on GaN and SiC, ten of this method's conduction edges were within about 0.8 eV, as often high as low. MgO's was about 3 eV too low, and that of an oxide of Al and Ti 1.5 eV too high. So a change in the barrier for electrons between insulators was no better than predicting none.", "caveats": ["By our own rule, a cell is partly crystallised if its cations' strongest Bragg peak is over half a perfect crystal's. Glassy ones have 0.15 to 0.4 of it, and some lie between.", "The hybrid's gaps of these glasses can miss those of real films by about 2 eV either way. Silica's is 9.9 eV against a measured 8.9 (Afanas'ev and Stesmans, 2000), and MgO's barriers on GaN are 2.3 eV for holes and 0.1 for electrons, against a measured 1.2 and 2.8 (Supardan and colleagues, 2019)."], "quench_ps": 13.8, "partly_crystallised": false, "density_g_cm3": 2.865, "optical_permittivity_zz": 2.283, "gap_ev": {"r2scan": 4.886, "hse06": 6.113, "dielectric_dependent_pbe0": 8.934, "dielectric_dependent_pbe0_with_vibrations": 8.509}, "cations": {"Ge": {"anions_around": 4.0, "median_bond_angstrom": 1.745}, "Si": {"anions_around": 4.0, "median_bond_angstrom": 1.625}}, "largest_force_left_ev_angstrom": 0.024, "structure_from_learned_potential": {"lattice_angstrom": [[12.207, 0.0, 0.0], [0.0, 12.207, 0.0], [0.0, 0.0, 12.207]], "sites_fractional": [["O", 0.077, 0.2079, 0.3968], ["O", 0.219, 0.8265, 0.5535], ["O", 0.96, 0.3725, 0.1212], ["O", 0.782, 0.112, 0.9078], ["Si", 0.444, 0.6423, 0.6051], ["Si", 0.9768, 0.6083, 0.5865], ["Ge", 0.9415, 0.3922, 0.4514], ["Si", 0.1771, 0.2384, 0.3156], ["O", 0.4248, 0.8624, 0.0062], ["O", 0.3141, 0.6223, 0.5915], ["O", 0.8052, 0.8213, 0.9217], ["Si", 0.4147, 0.8528, 0.8743], ["O", 0.4696, 0.6491, 0.124], ["O", 0.1059, 0.5177, 0.134], ["O", 0.5373, 0.9993, 0.573], ["Si", 0.9128, 0.107, 0.8778], ["Ge", 0.6043, 0.4194, 0.3005], ["O", 0.2503, 0.677, 0.3709], ["O", 0.9142, 0.1145, 0.5484], ["Ge", 0.3995, 0.0226, 0.7731], ["O", 0.7834, 0.2524, 0.071], ["Ge", 0.9239, 0.2396, 0.0899], ["O", 0.6368, 0.6793, 0.8378], ["Ge", 0.5084, 0.2403, 0.845], ["O", 0.1725, 0.8927, 0.355], ["O", 0.386, 0.4253, 0.0901], ["Ge", 0.3223, 0.3385, 0.9934], ["O", 0.8428, 0.2992, 0.403], ["O", 0.8487, 0.9849, 0.1714], ["O", 0.6571, 0.0834, 0.0962], ["O", 0.9461, 0.9781, 0.8672], ["O", 0.6347, 0.6954, 0.2692], ["O", 0.7724, 0.7896, 0.3999], ["Ge", 0.411, 0.2711, 0.3602], ["O", 0.5067, 0.585, 0.5032], ["O", 0.9903, 0.5758, 0.7151], ["O", 0.1969, 0.4048, 0.9651], ["O", 0.6086, 0.2379, 0.9467], ["O", 0.962, 0.1644, 0.2052], ["Si", 0.3309, 0.1441, 0.1644], ["Si", 0.0972, 0.8656, 0.0999], ["Si", 0.6615, 0.287, 0.6268], ["O", 0.0015, 0.8317, 0.018], ["O", 0.459, 0.1887, 0.4672], ["O", 0.7827, 0.2741, 0.68], ["O", 0.7158, 0.6274, 0.5818], ["O", 0.9652, 0.009, 0.3541], ["O", 0.6177, 0.4831, 0.1749], ["Si", 0.0522, 0.4183, 0.2058], ["O", 0.2656, 0.6055, 0.0138], ["Si", 0.213, 0.9332, 0.4739], ["Ge", 0.3996, 0.559, 0.0393], ["O", 0.3688, 0.0233, 0.1322], ["O", 0.4905, 0.5442, 0.9283], ["O", 0.5055, 0.9228, 0.8009], ["O", 0.4698, 0.7731, 0.6171], ["O", 0.9901, 0.3251, 0.5737], ["Si", 0.6566, 0.8078, 0.3336], ["Ge", 0.4196, 0.0688, 0.5309], ["O", 0.0963, 0.6205, 0.5315], ["Si", 0.9607, 0.0325, 0.2239], ["Si", 0.1563, 0.5262, 0.0089], ["O", 0.3328, 0.9885, 0.4523], ["Ge", 0.6357, 0.5268, 0.5232], ["O", 0.6556, 0.2873, 0.2946], ["O", 0.2732, 0.291, 0.3911], ["O", 0.8558, 0.5999, 0.8849], ["Si", 0.5129, 0.6317, 0.8322], ["O", 0.7031, 0.8474, 0.6097], ["O", 0.4061, 0.3375, 0.8749], ["O", 0.6703, 0.225, 0.508], ["Si", 0.9347, 0.8517, 0.9056], ["Ge", 0.2178, 0.6891, 0.5117], ["O", 0.6515, 0.9106, 0.2502], ["O", 0.4728, 0.3994, 0.3558], ["Ge", 0.6085, 0.6245, 0.1508], ["O", 0.3018, 0.2117, 0.0537], ["O", 0.3397, 0.8226, 0.2057], ["O", 0.4275, 0.2051, 0.2337], ["O", 0.146, 0.3268, 0.2227], ["Ge", 0.7794, 0.7482, 0.5376], ["Ge", 0.5681, 0.8608, 0.5617], ["Si", 0.9784, 0.6274, 0.8373], ["Ge", 0.2233, 0.7825, 0.2787], ["Ge", 0.0205, 0.0894, 0.4568], ["Ge", 0.9112, 0.224, 0.6423], ["O", 0.0613, 0.9762, 0.1621], ["O", 0.4197, 0.7252, 0.8465], ["O", 0.7084, 0.6592, 0.0568], ["O", 0.6857, 0.4902, 0.3951], ["Ge", 0.7501, 0.6889, 0.9241], ["O", 0.7419, 0.1067, 0.335], ["O", 0.9878, 0.7605, 0.8234], ["Si", 0.7299, 0.2287, 0.3881], ["O", 0.0059, 0.4418, 0.3302], ["O", 0.9533, 0.1694, 0.7672], ["O", 0.1266, 0.0208, 0.5232], ["O", 0.1172, 0.7635, 0.1844], ["O", 0.9088, 0.5172, 0.5151], ["Ge", 0.7194, 0.0294, 0.214], ["O", 0.3079, 0.924, 0.8295], ["O", 0.4897, 0.5794, 0.7131], ["O", 0.5688, 0.2408, 0.713], ["O", 0.6321, 0.4146, 0.6098], ["Si", 0.3366, 0.9004, 0.0972], ["O", 0.2144, 0.8941, 0.0442], ["O", 0.5606, 0.8252, 0.4232], ["Si", 0.7057, 0.1682, 0.0033], ["O", 0.0694, 0.5771, 0.9215], ["O", 0.9143, 0.7268, 0.5754], ["O", 0.4311, 0.1231, 0.867], ["O", 0.3517, 0.088, 0.6561], ["O", 0.2258, 0.1351, 0.2473], ["O", 0.9784, 0.1695, 0.977]]}, "structure_after_r2scan": {"lattice_angstrom": [[12.225, -0.062, 0.205], [-0.062, 12.423, 0.319], [0.205, 0.319, 11.957]], "sites_fractional": [["O", 0.0759, 0.1954, 0.4005], ["O", 0.2013, 0.8145, 0.5721], ["O", 0.9757, 0.3641, 0.1113], ["O", 0.7906, 0.1128, 0.9083], ["Si", 0.4425, 0.6404, 0.6135], ["Si", 0.9672, 0.6038, 0.5827], ["Ge", 0.9369, 0.394, 0.4457], ["Si", 0.1782, 0.2301, 0.3185], ["O", 0.432, 0.8649, 0.0139], ["O", 0.312, 0.6211, 0.6083], ["O", 0.8107, 0.8274, 0.9228], ["Si", 0.4296, 0.8558, 0.8795], ["O", 0.4466, 0.6431, 0.1344], ["O", 0.1124, 0.5143, 0.1241], ["O", 0.5359, 0.9922, 0.5779], ["Si", 0.9216, 0.105, 0.8769], ["Ge", 0.602, 0.4204, 0.2962], ["O", 0.253, 0.6822, 0.3844], ["O", 0.9051, 0.1117, 0.5499], ["Ge", 0.4167, 0.0295, 0.7802], ["O", 0.796, 0.2528, 0.0647], ["Ge", 0.9349, 0.2351, 0.0848], ["O", 0.6506, 0.68, 0.8298], ["Ge", 0.5143, 0.242, 0.8485], ["O", 0.1701, 0.8928, 0.3677], ["O", 0.3743, 0.4223, 0.0884], ["Ge", 0.3193, 0.3417, 0.9862], ["O", 0.8412, 0.3013, 0.398], ["O", 0.8473, 0.9924, 0.1725], ["O", 0.6574, 0.0941, 0.0974], ["O", 0.9552, 0.9792, 0.8666], ["O", 0.6068, 0.703, 0.2729], ["O", 0.7636, 0.787, 0.3847], ["Ge", 0.4115, 0.2605, 0.3495], ["O", 0.5012, 0.5837, 0.5083], ["O", 0.9632, 0.5798, 0.7178], ["O", 0.1981, 0.4081, 0.9494], ["O", 0.6222, 0.247, 0.9395], ["O", 0.9702, 0.1599, 0.2051], ["Si", 0.3261, 0.1457, 0.1551], ["Si", 0.0994, 0.8637, 0.103], ["Si", 0.6617, 0.288, 0.6234], ["O", 0.0097, 0.8276, 0.0174], ["O", 0.4677, 0.1626, 0.4397], ["O", 0.7817, 0.2705, 0.6742], ["O", 0.7116, 0.6252, 0.5741], ["O", 0.9605, 0.002, 0.3593], ["O", 0.6109, 0.4954, 0.1706], ["Si", 0.0587, 0.4133, 0.1993], ["O", 0.2686, 0.6032, 0.9924], ["Si", 0.2023, 0.9242, 0.4918], ["Ge", 0.3949, 0.5566, 0.0395], ["O", 0.3672, 0.0296, 0.1233], ["O", 0.5049, 0.5493, 0.9415], ["O", 0.5225, 0.9307, 0.8065], ["O", 0.4694, 0.7685, 0.6236], ["O", 0.9896, 0.3229, 0.5647], ["Si", 0.6451, 0.8112, 0.3284], ["Ge", 0.4201, 0.0614, 0.533], ["O", 0.0945, 0.6078, 0.5417], ["Si", 0.9608, 0.0296, 0.2255], ["Si", 0.159, 0.5256, 0.9936], ["O", 0.3237, 0.9782, 0.4783], ["Ge", 0.6307, 0.5271, 0.5208], ["O", 0.6609, 0.2954, 0.2831], ["O", 0.2757, 0.271, 0.3958], ["O", 0.8566, 0.6091, 0.9098], ["Si", 0.5252, 0.6356, 0.8372], ["O", 0.7055, 0.8414, 0.6029], ["O", 0.415, 0.34, 0.8724], ["O", 0.6631, 0.2326, 0.503], ["Si", 0.9416, 0.8527, 0.905], ["Ge", 0.2137, 0.6832, 0.5273], ["O", 0.6461, 0.9166, 0.2439], ["O", 0.471, 0.388, 0.3537], ["Ge", 0.5879, 0.6344, 0.1543], ["O", 0.2892, 0.2139, 0.0435], ["O", 0.3402, 0.8336, 0.2167], ["O", 0.422, 0.212, 0.2148], ["O", 0.1525, 0.327, 0.2288], ["Ge", 0.7765, 0.7452, 0.5257], ["Ge", 0.5687, 0.8581, 0.5651], ["Si", 0.9722, 0.632, 0.8389], ["Ge", 0.2222, 0.7883, 0.2906], ["Ge", 0.0141, 0.0783, 0.4619], ["Ge", 0.9096, 0.2212, 0.6369], ["O", 0.0578, 0.9703, 0.1617], ["O", 0.4384, 0.7309, 0.8569], ["O", 0.6848, 0.69, 0.0597], ["O", 0.6784, 0.4913, 0.3896], ["Ge", 0.7496, 0.6994, 0.929], ["O", 0.738, 0.1126, 0.3342], ["O", 0.9883, 0.7631, 0.8199], ["Si", 0.7282, 0.2333, 0.3817], ["O", 0.0039, 0.4425, 0.3206], ["O", 0.9605, 0.1719, 0.7622], ["O", 0.1122, 0.0077, 0.5373], ["O", 0.1191, 0.7653, 0.1963], ["O", 0.9044, 0.5138, 0.5117], ["Ge", 0.7178, 0.0357, 0.2154], ["O", 0.3244, 0.9249, 0.8313], ["O", 0.492, 0.5802, 0.7241], ["O", 0.5679, 0.2368, 0.7111], ["O", 0.6343, 0.4148, 0.6118], ["Si", 0.3389, 0.9062, 0.0997], ["O", 0.2186, 0.8954, 0.0467], ["O", 0.5544, 0.8324, 0.4251], ["Si", 0.7147, 0.1747, 0.9998], ["O", 0.0705, 0.5775, 0.9095], ["O", 0.9125, 0.722, 0.5544], ["O", 0.4413, 0.1228, 0.8792], ["O", 0.3691, 0.1014, 0.6629], ["O", 0.2235, 0.1318, 0.2461], ["O", 0.9883, 0.163, 0.9742]]}, "run_times": ["r²SCAN and HSE06 on the channel's crystal in our DFT code (8 atoms): 8 s on 16 vCPUs (Intel Xeon).", "melt, quench and vibrations of the glass with PET-MAD, 6 runs (114 atoms): 1,034 to 2,218 s each on 4 vCPUs (AMD EPYC, Intel Xeon).", "r²SCAN relaxation of the glass in our DFT code, 6 runs (114 atoms): 96 to 491 s each on 16 vCPUs (AMD EPYC).", "levels of the glass in our DFT code, once with HSE06 and twice with dielectric-dependent PBE0, 6 runs (114 atoms): 272 to 315 s each on 16 vCPUs (AMD EPYC).", "melt and quench of the insulator on the channel with PET-MAD, 10 runs (288 atoms): 1,221 to 1,894 s each on 16 vCPUs (AMD EPYC, Intel Xeon).", "r²SCAN relaxation of the stack in our DFT code, 10 runs (384 atoms): 221 to 1,138 s each on 16 vCPUs (AMD EPYC, Intel Xeon)."]}